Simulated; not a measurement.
{"formula": "SrLa2Ni2", "space_group": "P4/mbm", "property": "orbital make-up of the electronic states", "method": {"name": "r²SCAN, with Löwdin's projections of the states", "program": "our DFT code", "known_error": "In our tests on 61 crystals, our DFT code and VASP agreed within 0.05 eV on a centre and 1 point on a share nine times in ten, but another choice of orbitals often changes a share by 10 to 60% of itself, and typically moves a centre by 0.1 eV, or by 0.3 for an early metal's d and 0.7 for a metal's p."}, "notes": ["Our DFT code projects the states on free atoms' orbitals, made orthogonal by Löwdin's method, and our own script averages over energy, so counts and shares are approximate.", "A shell's centre is the mean energy of the middle 80% of its filled states, over all its element's atoms, and its marks are the means around their 10% and 90% points. Its count includes its share of the bonds, so a formally empty shell has one too.", "Energies are from the Fermi level, and states are counted down to −12 eV, or −17 for La 5d. A shell may have gaps between its marks, so its centre is a mean and needn't be a level. Weight in a distant band can pull a mark far out, and the centre too.", "Densities of states are of both spins, and are converged to about 5%, except beside narrow peaks and in dips. Those at the Fermi level are averaged over about 0.1 eV, so beside a steep edge they take in its tail.", "The rest of the states lies in shells that aren't named, such as most elements' outer s, or in no orbital, as between the atoms. Most metals' empty p shells aren't projected on, so their neighbours' counts and shares take in part of that weight.", "The empty d shell of Sr is projected on for the shares, and not for the counts.", "The d shells of Sr and La are wide enough to take in part of the neighbours' states, so their weight in the filled states and at the Fermi level can be too high.", "The f shell of La is empty in the free atom, so its count is mixed in from other states, and its weight in the filled states and at the Fermi level depends much on the projection."], "structure": {"cell": {"a": 8.077, "c": 4.072}, "sites": [["Sr", "2a", 0, 0, 0], ["La", "4h", 0.1526, 0.6526, 0.5], ["Ni", "4g", 0.3892, 0.8892, 0]], "relaxed_in": "r²SCAN", "starting_structure": "a calculated one from the Alexandria database"}, "values": {"filled_shells": {"La 5d": {"electrons_per_atom": 2.5, "centre_eV": -1.67, "lower_mark_eV": -3.1, "upper_mark_eV": -0.2}, "La 4f": {"electrons_per_atom": 0.2, "centre_eV": -1.4, "lower_mark_eV": -2.5, "upper_mark_eV": -0.2}, "Ni 3d": {"electrons_per_atom": 8.9, "centre_eV": -1.62, "lower_mark_eV": -2.3, "upper_mark_eV": -1.0}}, "states_at_the_fermi_level_per_eV_per_atom": 0.95, "mean_states_per_eV_per_atom_in_ranges_from_the_fermi_level": {"−1.5 to 0 eV": 1.41, "−0.3 to 0 eV": 0.9, "0 to 0.3 eV": 1.1, "0 to 1.5 eV": 1.21}, "shares_at_the_fermi_level_percent": {"La 5d": 52, "Sr 4d": 17, "Ni 3d": 14, "La 4f": 4, "the rest": 14}, "states_at_the_fermi_level_per_eV_per_atom_of_its_element": {"Sr 4d": 0.8, "La 5d": 1.22, "La 4f": 0.091, "Ni 3d": 0.32}}, "ground_state": {"method": "r²SCAN", "program": "our DFT code", "energy_above_hull_meV_per_atom": 158, "magnetic_order": "none"}, "notes_on_the_results": {"notes": ["Within 1.5 eV of the Fermi level the density of states, per eV and atom and averaged over about 0.1 eV, is highest (3.89) at −1.15 eV. It stays above half of that from −1.33 to −1.02 eV. Within 1.5 eV of the Fermi level it is lowest (0.53) at −0.60 eV."]}, "run_times": {"this_property": ["Our DFT code, r²SCAN single point with density of states, 2 runs (10 atoms, 225 k-points, 1,024-point k-mesh for the density of states): 33 to 38 s each on 16 vCPUs (Intel Xeon).", "Of these, the runs added for the analysis of the shells (methods run: r²SCAN) used 8.8 vCPU-minutes.", "Of these, the runs added for the analysis of the Fermi level (methods run: r²SCAN) used 10 vCPU-minutes.", "A calculation may also rest on runs that weren't added for it."]}}